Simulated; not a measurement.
{"formula": "C20H17GeN", "space_group": "P-1", "property": "spin–orbit splittings at the band edges", "method": {"name": "r²SCAN with spin–orbit coupling", "program": "dft", "known_error": "In our tests on 11 semiconductors with no atom heavier than tellurium, r²SCAN's split-off energies were typically 5% under the measured ones (in Carrier and Wei, arXiv:cond-mat/0403409), while its gaps are usually too narrow, and its spin splittings have had only one test against measurement (Sakano et al., arXiv:1205.3005)."}, "notes": ["The bands, and so the gap, were made self-consistent with spin–orbit coupling, with no atom moved.", "The crystal has an inversion, which with time reversal keeps every level twofold, so no band's spins are split.", "Coordinates of k are in the reciprocal axes of the conventional cell.", "The remaining notes are on the crystal's structure and ground state.", "In a crystal of molecules, the gap in r²SCAN+rVV10 was typically 35 to 45% narrower than by G₀W₀ in our tests."], "values": {"r²SCAN_gap_without_the_coupling_eV": 4.21, "r²SCAN_gap_with_the_coupling_eV": 4.21, "valence_top_at": "zone-boundary point k = (0, 0.5, 0)", "conduction_bottom_at": "zone-boundary point k = (0, 0.5, −0.5)", "valence_spin_splitting_meV": 0, "valence_spin_splitting_coefficient_α_eV_Å": 0, "conduction_spin_splitting_meV": 0, "conduction_spin_splitting_coefficient_α_eV_Å": 0}, "structure": {"cell": {"a": 9.23, "b": 9.326, "c": 9.578, "alpha": 92.33, "beta": 108.05, "gamma": 98.17}, "sites": [["N", "2i", 0.1736, 0.1293, 0.0141], ["H", "2i", 0.0262, 0.8, 0.5434], ["H", "2i", 0.0653, 0.0675, 0.676], ["H", "2i", 0.0782, 0.8588, 0.8704], ["H", "2i", 0.0874, 0.6725, 0.1266], ["H", "2i", 0.1336, 0.4233, 0.7514], ["H", "2i", 0.167, 0.9364, 0.179], ["H", "2i", 0.2485, 0.4666, 0.0932], ["H", "2i", 0.3095, 0.6152, 0.5825], ["H", "2i", 0.3224, 0.0419, 0.4332], ["H", "2i", 0.3426, 0.0959, 0.8144], ["H", "2i", 0.3562, 0.921, 0.9909], ["H", "2i", 0.3783, 0.3906, 0.2371], ["H", "2i", 0.3929, 0.8805, 0.6336], ["H", "2i", 0.4136, 0.4888, 0.8691], ["H", "2i", 0.4435, 0.3915, 0.5143], ["H", "2i", 0.4667, 0.7413, 0.2674], ["H", "2i", 0.4722, 0.2617, 0.0114], ["Ge", "2i", 0.135, 0.4163, 0.3009], ["C", "2i", 0.0846, 0.6358, 0.8013], ["C", "2i", 0.0964, 0.2136, 0.5162], ["C", "2i", 0.1498, 0.7763, 0.8685], ["C", "2i", 0.1477, 0.1385, 0.6401], ["C", "2i", 0.1543, 0.7167, 0.2385], ["C", "2i", 0.1813, 0.5328, 0.803], ["C", "2i", 0.1937, 0.6243, 0.3508], ["C", "2i", 0.1995, 0.8665, 0.2675], ["C", "2i", 0.2018, 0.3065, 0.4699], ["C", "2i", 0.212, 0.2412, 0.0826], ["C", "2i", 0.2576, 0.3797, 0.1673], ["C", "2i", 0.2794, 0.6848, 0.4934], ["C", "2i", 0.2861, 0.9253, 0.4097], ["C", "2i", 0.3044, 0.1555, 0.7185], ["C", "2i", 0.3085, 0.8125, 0.9365], ["C", "2i", 0.326, 0.8346, 0.5226], ["C", "2i", 0.3403, 0.5699, 0.8697], ["C", "2i", 0.359, 0.3219, 0.5494], ["C", "2i", 0.4041, 0.7097, 0.9363], ["C", "2i", 0.4107, 0.2469, 0.6731]], "relaxed_in": "r²SCAN+rVV10", "starting_structure": "a measured one from the Crystallography Open Database"}, "ground_state": {"method": "r²SCAN+rVV10", "program": "dft", "energy_above_hull_meV_per_atom": 196, "magnetic_order": "none"}, "notes_on_the_results": {"notes": ["Without the coupling, neither edge is a threefold level that lies clear of the other bands, so no split-off energy is given."]}, "run_times": {"this_property": ["r²SCAN single point, 2 runs (78 atoms): 14 s (18 k-points) and 24 s (60 k-points) on 16 vCPUs.", "r²SCAN single point with band energies, 2 runs (78 atoms, 18 k-points): 17 s (bands at 14 k-points) and 41 s (bands at 70 k-points) on 16 vCPUs.", "r²SCAN+SOC single point with band energies (78 atoms, 18 k-points, with a search for the band edges over many further k-points): 79 s on 16 vCPUs (AMD EPYC).", "Together these used 47 vCPU-minutes."]}}